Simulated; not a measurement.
{"formula": "Rb2PaNp3O12", "space_group": "P1", "property": "band gap", "method": {"name": "HSE06, without phonons or spin–orbit coupling", "program": "dft", "known_error": "We have no test on such magnets, and in our tests on four magnetic dioxides of actinides HSE06 missed the measured gap by 0.3 eV on average."}, "notes": ["The least direct gap is taken within one spin.", "HSE06 with spin–orbit coupling isn't set up here for magnets.", "Spin–orbit coupling, which is left out, splits a partly filled f shell, and may change this gap markedly.", "Coordinates of k are in the reciprocal axes of the conventional cell.", "The remaining notes are on the crystal's structure and ground state.", "Few compounds of Pa have been made, so a missing competing phase is likelier than usual.", "A partly filled 5f shell has several states in r²SCAN, and a calculation can end in one that is up to 0.1 eV per atom above the lowest, with another gap and another ranking of the magnetic orders. An order of the 5f electrons can distort a crystal far more here than it really does: in our tests it strained a cubic one by 3.5%.", "The ground state's moments on neptunium are the spins alone, without the orbital moments that spin–orbit coupling brings. The real moments on neptunium, and their order, may be quite different, or they may vanish.", "r²SCAN puts the filled 5f levels of neptunium too high and the empty ones too low, so the real gap may be much wider than r²SCAN's, as it was by 1.5 to 2 eV in our tests of three dioxides.", "The ground state's two gaps alone don't show whether spin–orbit coupling has inverted the bands.", "r²SCAN can choose the wrong magnetic order, or give one to a crystal that really has none."], "caution": "The crystal's structure or ground state is in some doubt; see the notes after the results.", "structure": {"cell": {"a": 7.931, "b": 7.932, "c": 7.948, "alpha": 119.82, "beta": 90.47, "gamma": 119.49}, "sites": [["Rb", "1a", 0, 0, 0], ["Rb", "1a", 0.3468, 0.5012, 0.8626], ["Pa", "1a", 0.5552, 0.6275, 0.4341], ["Np", "1a", 0.0528, 0.6236, 0.4337], ["Np", "1a", 0.5516, 0.1235, 0.934], ["Np", "1a", 0.553, 0.1253, 0.434], ["O", "1a", 0.2185, 0.8427, 0.3657], ["O", "1a", 0.2357, 0.4923, 0.3668], ["O", "1a", 0.2511, 0.8891, 0.7543], ["O", "1a", 0.4787, 0.3739, 0.1206], ["O", "1a", 0.4819, 0.9972, 0.1068], ["O", "1a", 0.4894, 0.3574, 0.5059], ["O", "1a", 0.6093, 0.8871, 0.3555], ["O", "1a", 0.6114, 0.2437, 0.7582], ["O", "1a", 0.6107, 0.8591, 0.7482], ["O", "1a", 0.8506, 0.3512, 0.1154], ["O", "1a", 0.871, 0.7548, 0.5086], ["O", "1a", 0.8885, 0.4056, 0.5035]], "relaxed_in": "r²SCAN", "starting_structure": "a calculated one from the Alexandria database"}, "values": {"band_gap_eV": 3.15, "gap_type": "indirect", "valence_top_at": "zone-boundary point k = (0, 0.5, −0.5)", "conduction_bottom_at": "zone-boundary point k = (0.5, −0.5, 0)", "least_direct_gap_eV": 3.19, "least_direct_gap_at": "zone-boundary point k = (0, 0.5, −0.5)", "band_gap_with_spin_orbit_eV": null}, "ground_state": {"method": "r²SCAN", "program": "dft", "energy_above_hull_meV_per_atom": 53, "band_gap_eV": 1.14, "band_gap_with_spin_orbit_eV": 0.8, "magnetic_order": "ferrimagnetic"}, "notes_on_the_results": {"notes": ["Both edges belong to the majority spin.", "The remaining notes are on the crystal's structure and ground state.", "The crystal's relaxation began in space group R-3m with 18 atoms in the primitive cell, and didn't keep that symmetry.", "Against the structure on which the magnetic orders were first compared, the lowest one's relaxation strains the crystal by up to 1.8% and shifts atoms by up to 1.20 Å."]}, "run_times": {"this_property": ["HSE06 single point with band energies, 2 runs (18 atoms, 3×3×3 k-mesh, bands at 9 k-points, spin-polarised): 11 to 20 min each on 16 vCPUs.", "PBEsol+U single point, 2 runs (18 atoms, 12 k-points, spin-polarised): 63 s to 2.3 min each on 4 vCPUs (Intel Xeon).", "PBEsol+U single point (18 atoms, 12 k-points, spin-polarised): 61 s on 16 vCPUs (Intel Xeon).", "PBEsol+U search for the lowest filling of the orbitals (18 atoms, 12 k-points, spin-polarised, light settings): 2.8 min on 4 vCPUs (Intel Xeon).", "Together these used 8.8 vCPU-hours."]}}